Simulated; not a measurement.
{"formula": "Dy2Mo2O7", "space_group": "I4_1/a", "property": "surface energy and band edges", "of": {"face": "(1 2 3)", "terminations": ["O, with O at 0.12 Å, 2 Dy (out of Dy3MoO4) at 0.42 Å, O at 0.71 Å, O at 0.84 Å, 2 O at 1.07 Å, DyMo (out of DyMo3) at 1.60 Å and 2 O at 2.13 Å beneath it as cut", "O, with 2 Mo (out of DyMo3) at 0.29 Å, O at 0.57 Å, DyMoO4 (out of Dy3MoO4) at 1.46 Å and 2 O at 2.11 Å beneath it as cut"]}, "method": {"name": "r²SCAN+U (U = 2.7 eV on Mo) on a slab", "program": "our DFT code"}, "notes": ["The cut isn't flat, but goes round some atoms.", "The cut breaks 10.4 Dy–O (2.23 to 2.52 Å) and 7.8 Mo–O (2.00 to 2.07 Å) bonds per nm², for the two new faces together.", "The slab's two sides differ, so its energy and stress are their means, and any pair of numbers is in the order of the terminations.", "With a U, the d or f electrons at a face may have several states, and no other was sought.", "The slab is bare and stoichiometric. A learned potential (PET-OMat) chose its cut.", "The remaining notes are on the crystal's structure and ground state.", "Dy is calculated as trivalent, with its 4f electrons held in the core, so their moment and levels are left out. Its PAW file is pslibrary's, regenerated with an added f projector that was set by agreement with VASP.", "The gap in r²SCAN+U may be too narrow, but a U on Mo or W can also open a gap in a crystal that is really a metal.", "r²SCAN+U can choose the wrong magnetic order, or give one to a crystal that really has none.", "With a U, an order of the d orbitals can distort a crystal far more than it really does."], "caution": "Some of these results are doubtful; see the notes after them.", "structure": {"origin_choice": 2, "cell": {"a": 7.279, "c": 10.265}, "sites": [["Dy", "8c", 0, 0, 0], ["Mo", "8d", 0, 0, 0.5], ["O", "4a", 0, 0.25, 0.125], ["O", "8e", 0, 0.25, 0.4124], ["O", "16f", 0.211, 0.0335, 0.633]], "relaxed_in": "r²SCAN+U (U = 2.7 eV on Mo)", "starting_structure": "a calculated one from the Materials Project", "slab": {"atoms": 176, "thickness_A": 18.9, "surface_cell": {"a": 7.27, "b": 16.27, "gamma": 77.1}}}, "values": {"mean_surface_energy_J_per_m2": null, "ionisation_energy_eV": null, "electron_affinity_eV": null}, "ground_state": {"method": "r²SCAN+U", "program": "our DFT code", "energy_above_hull_meV_per_atom": 0, "magnetic_order_without_4f_moments": "ferromagnetic"}, "notes_on_the_results": {"notes": ["Those differ slightly, which adds to the error of any difference between the runs, and can by itself fail a check.", "As cut, the slab has an electric field inside, from a polar cut or from charge that passes between its sides, and it wasn't relaxed. Another termination of this face needn't have one. Such a field tilts a slab's levels, and makes its energy depend on its thickness. Its electrons may also have filled other orbitals than the crystal's, which can itself give a field. So its figures are unreliable, and none is given as a value.", "The remaining notes are on the crystal's structure and ground state.", "The crystal's relaxation began in space group Fd-3m with 22 atoms in the primitive cell, and didn't keep that symmetry.", "The gap depends on the magnetic order: on the k-points of the final runs in r²SCAN+U, an order with opposed spins at +9.0 meV per Mo has a gap about 0.3 eV wider than the given order's."], "on_the_method": {"known_error": "None applies, since it gives no value."}}, "run_times": {"this_property": ["The learned potential PET-OMat, first guess at the structure, which DFT may not use (22 atoms): 10 s on 4 vCPUs (AMD EPYC).", "The learned potential PET-OMat, screening and relaxations of candidate slabs, 6 runs: from 14 s (at most 96 atoms) to 7.8 min (at most 96 atoms, 8 faces) on 16 vCPUs (AMD EPYC), summing to 17 min.", "Our DFT code, r²SCAN+U single point, 14 runs (spin-polarised): from 19 s (22 atoms, 96 k-points) to 13 min (66 atoms, 64 k-points, cell with vacuum) on 16 vCPUs (AMD EPYC), summing to 36 min.", "Our DFT code, r²SCAN+U single point, 4 runs (spin-polarised, cell with vacuum): from 18 min (110 atoms, 48 k-points) to 45 min (176 atoms, 32 k-points) on 32 vCPUs (AMD EPYC), summing to 2.2 h.", "Our DFT code, r²SCAN+U relaxation in a fixed cell, 6 runs (spin-polarised): from 96 s (22 atoms, 120 k-points, 6 steps) to 23 min (110 atoms, 12 k-points, cell with vacuum, 15 steps) on 16 vCPUs (AMD EPYC), summing to 53 min.", "Our DFT code, r²SCAN+U single point with band energies, 2 runs (110 atoms, 12 k-points, bands at 17 k-points, spin-polarised, cell with vacuum): 7.0 to 7.1 min each on 16 vCPUs (AMD EPYC).", "Our DFT code, r²SCAN+U single point with band energies, 2 runs (22 atoms, bands at 1 k-point, spin-polarised): 15 s (3×3×3 k-mesh) and 21 s (4×4×4 k-mesh) on 4 vCPUs (AMD EPYC).", "Our DFT code, HSE06 single point with band energies, 2 runs (22 atoms, 3×3×3 k-mesh, bands at 2 k-points, spin-polarised): 2.2 to 3.1 min each on 16 vCPUs (AMD EPYC).", "Our DFT code, PBEsol+U single point, 2 runs (22 atoms, 2×2×2 k-mesh, spin-polarised): 10 to 12 s each on 4 vCPUs (AMD EPYC).", "Our DFT code, PBEsol+U search for the lowest filling of the orbitals (22 atoms, 2×2×2 k-mesh, spin-polarised, light settings): 56 s on 4 vCPUs (AMD EPYC).", "Our DFT code, HSE06 single point (66 atoms, 6 k-points, spin-polarised, cell with vacuum): 85 min on 32 vCPUs (AMD EPYC).", "Our DFT code, r²SCAN+U single point, 4 runs (spin-polarised, cell with vacuum): from 17 min (110 atoms, 12 k-points) to 66 min (176 atoms, 8 k-points) on 32 vCPUs, summing to 2.5 h.", "Together these used 230 vCPU-hours.", "These runs were for 6 cuts of its faces together."]}}